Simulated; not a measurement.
{"formula": "Y3Cu4Ge4", "space_group": "Immm", "property": "optical response and colour of a metal", "method": {"name": "r²SCAN", "program": "dft", "known_error": "In our tests on 21 metals, its reflectance near 633 nm missed the measured one by 4 percentage points in the median, but by 19 to 28 in copper, TiN and AuAl₂, and in an earlier test by 38 in VN."}, "notes": ["The spectrum is that of independent particles, without local fields or spin–orbit coupling. The free electrons' damping isn't calculated, but taken as 0.1 eV. The transitions between bands are smeared by 0.1 eV, and their lifetimes, which would smooth peaks and dips, are left out.", "A reflectance is a flat surface's at normal incidence, and the colour is that of its mirror reflection in daylight. They and ε are means over polarisations. The film is free-standing and has that mean ε, and the sunlight is AM1.5G. The sphere is far smaller than the wavelength, and a value for a range is a mean over photon energy. The dip is the lowest clear local minimum from 390 to 750 nm, and its place is only rough.", "r²SCAN puts the filled d bands of Cu too high, so any transitions from them begin too low, in a true metal by some tenths of an eV.", "The lowest plasmon is taken as the first energy at which ε₁ rises through zero with an ε₂ under 2, or under 5 if that zero is sharp. The strongest peak of energy loss can lie far higher. Over 8 eV ε₁ often grazes zero, so the plasmon can be many eV wide, and another zero could have counted. Its energy hasn't been tested against measurement."], "values": {"unscreened_plasma_energy_of_free_electrons_eV": 3.19, "least_unscreened_plasma_energy_over_polarisations_eV": 2.55, "polarisation_of_plasmon_and_onset": "along a", "lowest_plasmon_eV": 15.59, "interband_onset_eV": null, "reflectance_percent": {"450 nm": 47, "550 nm": 44, "633 nm": 48, "650 nm": 48}, "permittivity_at_633_nm": {"ε1": 6.9, "ε2": 18}, "dip_in_reflectance": {"wavelength_nm": 540, "reflectance_percent": 44}, "interband_ε2": {"0.5 eV": 35, "0.75 eV": 20, "1 eV": 13, "1.25 eV": 14, "1.5 eV": 17, "2 eV": 18, "3 eV": 17, "5 eV": 9.4}, "colour_CIELAB": {"L*": 73, "a*": 3, "b*": -2, "C*": 3}, "sunlight_absorbed_by_an_opaque_piece_percent": 51, "daylight_through_a_10_nm_film_percent": 26, "width_of_hyperbolic_range_eV": 0.0, "absorption_of_a_small_sphere_in_water_um2_per_um3": {"400 to 700 nm": 11, "700 to 1350 nm": 5.1}, "mean_interband_ε2_from_800_to_2500_nm": 18}, "structure": {"cell": {"a": 4.185, "b": 6.62, "c": 13.892}, "sites": [["Y", "2a", 0, 0, 0], ["Y", "4j", 0.5, 0, 0.3689], ["Cu", "8l", 0, 0.312, 0.3317], ["Ge", "4h", 0, 0.1903, 0.5], ["Ge", "4i", 0, 0, 0.2167]], "relaxed_in": "r²SCAN", "starting_structure": "a calculated one from the Materials Project"}, "ground_state": {"method": "r²SCAN", "program": "dft", "energy_above_hull_meV_per_atom": 0, "magnetic_order": "none"}, "notes_on_the_results": {"notes": ["The free electrons' plasma energy is 3.19 eV (3.9 along a, 3.0 along b and 2.5 along c). The plasmon is given for light polarised along a, where the crystal conducts best. That polarisation's ε₁ first rises through zero at 1.08 eV, but with an ε₂ of 13 that is too damped to count as a plasmon. The lowest zero that is sharp, or has little loss, is the plasmon at 15.59 eV.", "Up to 8 eV, the mean ε₂ of the transitions between bands has a local peak of 22 at 1.7 eV. For light polarised along a, the ε₂ of the transitions between bands is already over 1 at 0.3 eV, the lowest energy that is looked at, so no onset is given. A clear window, in which it stays under 1 just above the plasmon, is looked for only where the plasmon lies under 5 eV.", "The absorption of a small sphere of it in water has no strong, clear peak between 0.5 and 5 eV, but rises to 55 μm² per μm³ by 5 eV. The sphere's plasmon needs ε₁ near −3.5 and a small ε₂.", "From 0.61 eV to 1.07 eV, ε₁ is negative for one polarisation and positive for another, and that is the widest of several such stretches. But to count as hyperbolic it has to be larger in size than ε₂ in both, and no such range is 0.05 eV wide. Within that stretch it comes nearest at 0.85 eV, where ε is −10 + 17i along a, −2.9 + 20i along b and 9.6 + 16i along c."]}, "run_times": {"this_property": ["r²SCAN single point with independent-particle optics (11 atoms, 432 k-points, 72 empty bands): 25 min on 4 vCPUs (AMD EPYC)."]}}